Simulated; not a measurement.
{"formula": "AgBi2TeS3", "space_group": "R-3m", "property": "plasma frequency and Fermi velocity", "method": {"name": "r²SCAN+rVV10", "program": "The DFT code and BoltzTraP2 26.3.1", "known_error": "In our tests on 28 metals, its plasma frequencies missed the measured ones by 13% in the median and were mostly too high, most of all in the magnets Fe and FeSn, at 1.7 and 2.6 times the measured."}, "notes": ["BoltzTraP2 interpolated the bands from 65 irreducible k-points. The sums over the Fermi surface are at 300 K, without spin–orbit coupling. The plasma frequency is Drude's, unscreened. All electrons are taken to have one mean free path λ, which isn't calculated. Correlations that make electrons heavier are left out."], "values": {"plasma_frequency_eV": 1.55, "rms_fermi_velocity_1e5_m_per_s": 2.61, "resistivity_times_mean_free_path_1e-16_ohm_m2": 59.5, "lowest_plasma_frequency_eV": 1.53, "highest_plasma_frequency_eV": 1.56, "resistivity_times_mean_free_path_along_best_axis_1e-16_ohm_m2": 55.2, "resistivity_times_mean_free_path_along_worst_axis_1e-16_ohm_m2": 70.4}, "structure": {"cell": {"a": 8.098, "c": 20.146}, "sites": [["Ag", "6c", 0, 0, 0.4105], ["Bi", "3a", 0, 0, 0], ["Bi", "9d", 0.5, 0, 0.5], ["Te", "6c", 0, 0, 0.2665], ["S", "18h", 0.1579, 0.8421, 0.0877]], "relaxed_in": "r²SCAN+rVV10", "starting_structure": "a calculated one from the Alexandria database"}, "ground_state": {"method": "r²SCAN+rVV10", "program": "dft", "energy_above_hull_meV_per_atom": 110, "magnetic_order": "none"}, "notes_on_the_results": {"notes": ["The plasma frequency is 1.56 eV in the ab plane and 1.53 along c, with a root mean square of 1.55. On their own k-mesh, these sums have 0.37 states per eV and atom at the Fermi level.", "The resistivity times λ is 55.2 × 10⁻¹⁶ Ω m² in the ab plane and 70.4 along c, with a harmonic mean of 59.5."]}, "run_times": {"this_property": ["r²SCAN+rVV10 single point with band energies, 3 runs (14 atoms, 5×5×5 k-mesh): from 7 s (bands at 32 k-points) to 29 s (bands at 320 k-points) on 16 vCPUs (AMD EPYC), summing to 53 s.", "BoltzTraP2, band interpolation and Boltzmann transport, 2 runs (14 atoms, 4 bands): 2 s (32 irreducible k-points) and 2 s (65 irreducible k-points) on 4 vCPUs (Intel Xeon).", "Together these used 14 vCPU-minutes."]}}